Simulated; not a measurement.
{"formula": "CsLuS2", "space_group": "R-3m", "property": "Bader charges", "method": {"name": "r²SCAN+rVV10, with Bader's analysis of the density", "program": "our DFT code", "known_error": "In our tests on over 100 crystals, our DFT code's and VASP's mean charges of an element differed by 0.01 e in the median, and by about 0.3 e at most, in perchlorates, where our DFT code's match a calculation with all the electrons."}, "notes": ["A Bader charge is not an oxidation state: in a salt it's usually smaller, and in an alloy it also counts how the atoms share the space.", "Our own script averages the atoms' charges, and gives any maximum of the density on a bond between two like atoms of a non-metal or metalloid to those atoms.", "The remaining notes are on the crystal's structure and ground state.", "The gap in r²SCAN+rVV10 is typically 20 to 30% too narrow, by our tests."], "structure": {"cell": {"a": 3.97, "c": 23.994}, "sites": [["Cs", "3a", 0, 0, 0], ["Lu", "3b", 0, 0, 0.5], ["S", "6c", 0, 0, 0.2267]], "relaxed_in": "r²SCAN+rVV10", "starting_structure": "a calculated one from the Materials Project"}, "values": {"mean_charges_e": {"Cs": 0.78, "Lu": 2.0, "S": -1.39}, "mean_basin_volumes_Å3": {"Cs": 33.7, "Lu": 14.0, "S": 30.7}}, "ground_state": {"method": "r²SCAN+rVV10", "program": "our DFT code", "energy_above_hull_meV_per_atom": 0, "magnetic_order": "none"}, "run_times": {"this_property": ["Our DFT code, r²SCAN+rVV10 single point with Bader charges (4 atoms, 432 k-points): 9 s on 4 vCPUs (AMD EPYC)."]}}